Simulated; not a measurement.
{"formula": "MgAg5Ga6", "space_group": "C2/m", "property": "optical response and colour of a metal", "method": {"name": "r²SCAN", "program": "dft", "known_error": "In our tests on 21 metals, its reflectance near 633 nm missed the measured one by 4 percentage points in the median, but by 19 to 28 in copper, TiN and AuAl₂, and in an earlier test by 38 in VN."}, "notes": ["The spectrum is that of independent particles, without local fields or spin–orbit coupling. The free electrons' damping isn't calculated, but taken as 0.1 eV. The transitions between bands are smeared by 0.1 eV, and their lifetimes, which would smooth peaks and dips, are left out.", "A reflectance is a flat surface's at normal incidence, and the colour is that of its mirror reflection in daylight. They and ε are means over polarisations. The film is free-standing and has that mean ε, and the sunlight is AM1.5G. The sphere is far smaller than the wavelength, and a value for a range is a mean over photon energy.", "r²SCAN puts the filled d bands of Ag too high, so any transitions from them begin too low, in a true metal by some tenths of an eV.", "The lowest plasmon is taken as the first energy at which ε₁ rises through zero with an ε₂ under 2, or under 5 if that zero is sharp. The strongest peak of energy loss can lie far higher. Over 8 eV ε₁ often grazes zero, so the plasmon can be many eV wide, and another zero could have counted. Its energy hasn't been tested against measurement."], "structure": {"cell": {"a": 4.191, "b": 11.818, "c": 8.566, "beta": 99.75}, "sites": [["Mg", "2a", 0, 0, 0], ["Ag", "2c", 0, 0, 0.5], ["Ag", "4g", 0, 0.333, 0], ["Ag", "4h", 0, 0.3323, 0.5], ["Ga", "4i", 0.4889, 0, 0.7483], ["Ga", "8j", 0.0034, 0.1674, 0.7465]], "relaxed_in": "r²SCAN", "starting_structure": "a calculated one from the Alexandria database"}, "values": {"unscreened_plasma_energy_of_free_electrons_eV": 7.35, "least_unscreened_plasma_energy_over_polarisations_eV": 6.26, "polarisation_of_plasmon_and_onset": "in the direction in which the crystal conducts best", "lowest_plasmon_eV": 11.81, "interband_onset_eV": null, "reflectance_percent": {"450 nm": 72, "550 nm": 72, "633 nm": 75, "650 nm": 76}, "permittivity_at_633_nm": {"ε1": -20, "ε2": 17}, "interband_ε2": {"0.5 eV": 125, "0.75 eV": 59, "1 eV": 44, "1.25 eV": 32, "1.5 eV": 22, "2 eV": 17, "3 eV": 10, "5 eV": 3.8}, "plasmonic_quality_−ε1/ε2_at_633_nm": 1.1, "colour_CIELAB": {"L*": 88, "a*": 2, "b*": 0, "C*": 2}, "sunlight_absorbed_by_an_opaque_piece_percent": 20, "daylight_through_a_10_nm_film_percent": 21, "width_of_hyperbolic_range_eV": 0.0, "absorption_of_a_small_sphere_in_water_um2_per_um3": {"400 to 700 nm": 11, "700 to 1350 nm": 2.1}, "mean_interband_ε2_from_800_to_2500_nm": 49}, "ground_state": {"method": "r²SCAN", "program": "dft", "energy_above_hull_meV_per_atom": 73, "magnetic_order": "none"}, "notes_on_the_results": {"notes": ["The free electrons' plasma energy is 7.35 eV (8.0 at 21° from a, 7.7 along b and 6.3 at 30° from c). The plasmon is given for light polarised in the direction in which the crystal conducts best. With the transitions between bands, the lowest plasmon lies at 11.81 eV, where that polarisation's ε₁ rises through zero and ε₂, with the free electrons' part, is 0.94.", "For light polarised in the direction in which the crystal conducts best, the ε₂ of the transitions between bands is already over 1 at 0.3 eV, the lowest energy that is looked at, so no onset is given. A clear window, in which it stays under 1 just above the plasmon, is looked for only where the plasmon lies under 5 eV.", "At 633 nm, by axis, ε is −27 + 21i at 18° from a, −26 + 16i along b and −7.8 + 15i at 28° from c. Depending on the polarisation, the reflectance runs from 66 to 82%, a contrast of 17 points by the unrounded values.", "The absorption of a small sphere of it in water has no strong, clear peak between 0.5 and 5 eV, but rises to 149 μm² per μm³ by 5 eV. The sphere's plasmon needs ε₁ near −3.5 and a small ε₂.", "The remaining notes are on the crystal's structure and ground state.", "Another structure of this formula, one from Alexandria in space group C2/m too but with its atoms arranged differently, lies 8 meV per atom below the crystal."]}, "run_times": {"this_property": ["r²SCAN single point with independent-particle optics (12 atoms, 360 k-points, 156 bands, k·p interpolation between the k-points): 67 s on 16 vCPUs (AMD EPYC)."]}}